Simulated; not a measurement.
{"formula": "SiC", "space_group": "P6_3mc", "property": "point defect", "of": {"defect": "P on Si's site", "site": ["Si", "2b", "1/3", "2/3", 0.4376]}, "method": {"name": "r²SCAN supercell at one k-point, searched from several starting structures in PBEsol, corrected for its size, and set against HSE06's band edges", "program": "VASP 6.6.1, with our DFT code for the band edges and the permittivity, and pydefect 0.10.1 for the correction", "known_error": "Twenty donors' levels were 0.15 eV from measured ones on average, but the seven deeper than 0.1 eV were 0.4 off and the worst 1.4; formation energies were 0.5 eV off for Schottky and Frenkel pairs, nearly all in halides, and a like calculation of neutral oxygen vacancies was 0.8 eV off."}, "notes": ["The remaining notes are on the crystal's structure and ground state.", "The gap in r²SCAN is typically 20 to 30% too narrow, by our tests."], "caution": "Some of these results are doubtful; see the notes after them.", "structure": {"cell": {"a": 3.078, "c": 40.289}, "sites": [["Si", "2a", 0, 0, 0], ["Si", "2a", 0, 0, 0.125], ["Si", "2a", 0, 0, 0.2501], ["Si", "2b", "1/3", "2/3", 0.0625], ["Si", "2b", "1/3", "2/3", 0.3125], ["Si", "2b", "1/3", "2/3", 0.4376], ["Si", "2b", "1/3", "2/3", 0.6876], ["Si", "2b", "1/3", "2/3", 0.8751], ["C", "2a", 0, 0, 0.0469], ["C", "2a", 0, 0, 0.1719], ["C", "2a", 0, 0, 0.297], ["C", "2b", "1/3", "2/3", 0.1095], ["C", "2b", "1/3", "2/3", 0.3594], ["C", "2b", "1/3", "2/3", 0.4844], ["C", "2b", "1/3", "2/3", 0.7346], ["C", "2b", "1/3", "2/3", 0.9221]], "relaxed_in": "r²SCAN", "starting_structure": "a calculated one from the Materials Project"}, "values": {"host_band_gap_eV": 2.87, "stable_charges": [1, 0], "further_charges_may_be_stable": true, "transition_levels": [{"charges": "+1/0", "above_valence_band_eV": 2.8, "below_conduction_band_eV": 0.07, "kind": "shallow donor"}], "formation_energy_with_fermi_level_at_valence_band_top_eV": {"+1": -1.37, "0": 1.44}, "formation_energy_with_fermi_level_in_mid_gap_eV": 0.07, "growth_for_these_energies": {"favours_the_defect": "most", "chemical_potentials_from_elements_at_0_K_eV": {"P": 0.0, "Si": -0.6}, "in_equilibrium_with": ["elemental C", "elemental P"]}}, "measured": ["Measured on SiC (6H, P63mc): defect level below the conduction band 0.135 eV (for P, donor).", "Measured on SiC (4H, P63mc): defect level below the conduction band 53 meV (for P, donor, hexagonal site, electrical measurements).", "Measured on SiC (6H, P63mc): defect level below the conduction band 0.135 eV (for P, donor, deeper of two levels).", "Measured on SiC (phase not stated): defect level below the conduction band 60 meV (for P, donor, hexagonal site).", "Measured on SiC (6H, P63mc): defect level below the conduction band 110 meV (for P, donor, quasicubic (k1, k2) sites unresolved, P-implanted and annealed layer, electrical measurements).", "Measured on SiC (6H, P63mc): defect level below the conduction band 110 meV (for P, donor, cubic sites, electrical measurements)."], "ground_state": {"method": "r²SCAN", "program": "our DFT code", "energy_above_hull_meV_per_atom": 0, "magnetic_order": "none"}, "notes_on_the_results": {"notes": ["Charges from +1 to −1 were calculated, in a supercell of 288 atoms whose images lie 9.2 Å apart. There, at one mean-value k-point, away from Γ, VASP relaxed twelve defect structures with PBEsol, and then, with r²SCAN, the best at each charge that the defect held. A relaxation stops, often at its first step in the second functional, once it is predicted to gain under 4 meV more in the first or 8 meV in the second, and that gain is counted. One that runs out of steps may have up to 50 meV left. The size correction (after Kumagai and Oba) uses a static permittivity of 9.8 to 10.3 by axis. Of three sites it is on the one that is lowest at a charge of +1, by 0.00 and 0.08 eV in PBEsol. Its other charges were started only there, and on another site its levels may differ. Of the eight sites that Si has, only three were calculated.", "Aligned by the mean electrostatic potential, HSE06's valence-band top lies 0.49 eV below r²SCAN's, and its conduction-band bottom 0.03 eV above r²SCAN's, whose gap is 2.35 eV with the supercell's settings. Unless it is said below, a deep level stays put while those edges move, so its depth changes by that edge's shift.", "The level (+1/0) is shallow: no deeper state of its electron was found by a search that began in PBEsol, and a hydrogen-like model with a calculated band mass of 0.51 free-electron masses binds it by roughly 0.07 eV.", "At a charge of +1, it has 4 C at 1.82 Å, where Si had 4 C at 1.89 Å.", "At a charge of −1 the extra electrons spread widely from each of the search's usual starting structures that settled in PBEsol, whose conduction band lies too low. So four distorted starting structures were relaxed again at a k-point where that band lies 0.50 eV higher. None gave a settled structure with those electrons localised in the gap. A DX centre isn't ruled out.", "With the Fermi level at the valence-band top, the formation energy is 4.50 eV at a charge of −1. By these runs that charge is never stable, and in a larger cell the defect may not keep it.", "With the Fermi level less than 1.37 eV above the valence-band top its energy is below zero, so it would form until it had pushed the Fermi level back.", "Only the nearest neighbours are listed, so longer bonds may be left out. HSE06 often makes so wide a gap too narrow, by a few tenths of an eV or, in the widest, by over 2 eV, so levels may lie further from one edge or both than is given, and one just inside the true gap may be missed. The edges' error also passes into the formation energies of charged states, and of those with a shallow or localised carrier.", "The remaining notes are on the crystal's structure and ground state.", "One structure of this formula that might lie lower, SiC (a second form in space group R3m, with 98 atoms in its primitive cell), went uncalculated, so the energy above the hull may be too low."]}, "run_times": {"this_property": ["Our DFT code, r²SCAN single point (32 atoms, 64 k-points): 8 s on 4 vCPUs (AMD EPYC).", "Our DFT code, HSE06 single point (32 atoms, 64 k-points): 62 s on 16 vCPUs (AMD EPYC).", "Our DFT code, r²SCAN single point with band energies (32 atoms, 100 k-points, bands at 4 k-points): 11 s on 4 vCPUs (AMD EPYC).", "Our DFT code, r²SCAN DFPT Γ-point phonons, permittivity and Born charges with their ground state (32 atoms, 64 k-points, further k-points of its own for the field's response): 94 s on 16 vCPUs (AMD EPYC).", "pydefect, finite-size charge corrections, 12 runs: 4 to 9 s each on 4 vCPUs, summing to 67 s.", "Its runs, timed or not, include those on the perfect crystal, and any on an element, but not those behind its hull of competing phases."]}}